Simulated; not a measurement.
{"formula": "Ag", "space_group": "P6_3/mmc", "property": "surface energy and work function", "of": {"face": "(1 0 -1 1)", "termination": "Ag, with Ag at 0.37 Å beneath it as cut"}, "method": {"name": "r²SCAN on a slab", "program": "dft", "known_error": "In our r²SCAN tests, work functions were 0.2 eV too low on average and up to 0.7 (37 faces of 16 crystals), and five elements' mean surface energies within 21% of measurement; compounds' are untested."}, "notes": ["The surface stress is rough: in our test on one face of a metal, it went from 0.8 to 1.9 N/m with the mesh and the thickness.", "The cut breaks 44.9 Ag–Ag (2.90 to 2.91 Å) bonds per nm², for the two new faces together.", "The slab is bare and stoichiometric. A learned potential (PET-OMat) chose its cut and starting positions, from which r²SCAN relaxed it. A reconstruction may have been missed, and no other thickness was tried."], "structure": {"cell": {"a": 2.898, "c": 4.764}, "sites": [["Ag", "2c", "1/3", "2/3", 0.25]], "relaxed_in": "r²SCAN", "starting_structure": "a measured one from the Crystallography Open Database", "slab": {"atoms": 14, "thickness_A": 15.5, "surface_cell": {"a": 2.9, "b": 5.58, "gamma": 74.9}}}, "values": {"surface_energy_J_per_m2": 0.97, "work_function_eV": 4.24, "tensile_surface_stress_averaged_over_directions_N_per_m": 1.1, "outer_atoms_move_out_from_slab_middle_A": {"Ag": -0.07}}, "measured": ["Measured on Ag (phase not stated): mean surface energy 1.12 J/m² (at melting point).", "Measured on Ag (Fm-3m): mean surface energy 1.14 J/m².", "Measured on Ag (Fm-3m): mean surface energy 1.14 J/m² (crystal-vapour).", "Measured on Ag (Fm-3m): work function 4.26 eV (pure bulk).", "Measured on Ag (fcc, Fm-3m): work function 4.31 eV (thermionic).", "Measured on Ag (Fm-3m): work function 4.3 eV (approximate)."], "ground_state": {"method": "r²SCAN", "program": "dft", "energy_above_hull_meV_per_atom": 4, "magnetic_order": "none"}, "notes_on_the_results": {"notes": ["The remaining notes are on the crystal's structure and ground state.", "r²SCAN puts another form of this element lower, and its energy above the hull is measured from that."]}, "run_times": {"this_property": ["The learned potential PET-OMat, first guess at the structure, which DFT may not use (2 atoms): 12 s on 4 vCPUs (AMD EPYC).", "The learned potential PET-OMat, screening and relaxations of candidate slabs, 3 runs (at most 112 atoms): from 20 s (1 face) to 52 s (12 faces) on 16 vCPUs (AMD EPYC), summing to 95 s.", "r²SCAN relaxation in a fixed cell (6 atoms, 169 k-points, cell with vacuum, 5 steps): 8 s on 4 vCPUs (AMD EPYC).", "r²SCAN relaxation in a fixed cell, 2 runs (cell with vacuum, 3 steps): 10 s (12 atoms, 104 k-points) and 13 s (14 atoms, 91 k-points) on 16 vCPUs (AMD EPYC).", "r²SCAN single point, 4 runs: from 6 s (2 atoms, 5,054 k-points) to 26 s (2 atoms, 5,700 k-points) on 4 vCPUs (AMD EPYC), summing to 59 s.", "r²SCAN single point, 2 runs (cell with vacuum): 15 s (12 atoms, 228 k-points) and 21 s (14 atoms, 190 k-points) on 16 vCPUs (AMD EPYC).", "Together these used 46 vCPU-minutes.", "These runs were for 3 cuts of its faces together."]}}